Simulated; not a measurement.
{"formula": "SrCu2O3", "space_group": "Cmmm", "property": "surface energy and band edges", "of": {"face": "(1 1 0)", "termination": "half a plane of Sr, with O at 0.63 Å beneath it as cut"}, "method": {"name": "r²SCAN on a slab", "program": "dft", "known_error": "Magnets with a gap are untested, and on ten faces of other crystals ionisation energies were on average 0.8 eV too low in r²SCAN and 0.4 eV off in HSE06, and up to 1.7 and 1.1 too low."}, "notes": ["The slab was started in the crystal's magnetic order, and no other was tried at the face.", "The band edges are the crystal's own, and leave out the face's states in the gap.", "The moments are sizes, for each element's outermost atoms, however deep those lie. Each is within a sphere whose radius is about 0.4 of its atom's shortest bond, so a change in that bond at the face changes the value by that alone.", "The cut leaves half of one plane on each side, and a face that ends in a whole plane can have very different values.", "The cut breaks 18.8 Sr–O (2.63 Å) and 9.4 Cu–O (1.96 Å) bonds per nm², for the two new faces together.", "The slab's atoms weren't shaken in DFT, so any distortion that orders the orbitals at the face may have been missed. In our tests with a U on six faces whose ions have a choice of orbitals, shaking lowered two surface energies, by 12 and 23%.", "The slab is bare and stoichiometric. A learned potential (PET-OMat) chose its cut and starting positions, from which r²SCAN relaxed it, with its middle held. A reconstruction may have been missed.", "The remaining notes are on the crystal's structure and ground state.", "The measured crystal that matches it was made under high pressure, and may be only metastable at normal pressure.", "r²SCAN can choose the wrong magnetic order, or give one to a crystal that really has none."], "caution": "The crystal's structure or ground state is in some doubt; see the notes after the results.", "structure": {"cell": {"a": 3.919, "b": 11.526, "c": 3.505}, "sites": [["Sr", "2a", 0, 0, 0], ["Cu", "4j", 0, 0.3347, 0.5], ["O", "2c", 0.5, 0, 0.5], ["O", "4j", 0, 0.1703, 0.5]], "relaxed_in": "r²SCAN", "starting_structure": "a calculated one from the Materials Project", "slab": {"atoms": 120, "thickness_A": 18.6, "surface_cell": {"a": 7.01, "b": 12.67, "gamma": 106.1}}}, "values": {"surface_energy_J_per_m2": 1.28, "ionisation_energy_eV": 3.4, "electron_affinity_eV": 2.3, "gap_at_face_eV": 0.72, "filled_surface_states_above_valence_top_eV": 0.12, "empty_surface_states_below_conduction_bottom_eV": 0.27, "tensile_surface_stress_averaged_over_directions_N_per_m": 0.6, "outer_atoms_move_out_from_slab_middle_A": {"Sr": -0.17}, "moment_within_spheres_of_topmost_atoms_μB": {"Cu": 0.35}, "their_moment_within_spheres_in_the_crystal_μB": {"Cu": 0.51}}, "ground_state": {"method": "r²SCAN", "program": "dft", "energy_above_hull_meV_per_atom": 8, "magnetic_order": "antiferromagnetic"}, "notes_on_the_results": {"notes": ["A calculation of the band edges in HSE06 failed.", "Another cut of this face gives 1.17 J/m².", "The remaining notes are on the crystal's structure and ground state.", "The crystal's relaxation began in space group Pmmn with 12 atoms in the primitive cell, and ended within 0.03 Å of the higher symmetry of space group Cmmm.", "Without a U, the gap in r²SCAN of a compound with moments on an open d shell can be several times too narrow."]}, "run_times": {"this_property": ["The learned potential PET-OMat, first guess at the structure, which DFT may not use (24 atoms): 8 s on 4 vCPUs (Intel Xeon).", "The learned potential PET-OMat, screening and relaxations of candidate slabs, 4 runs: from 69 s (at most 96 atoms, 1 face) to 4.9 min (at most 181 atoms, 6 faces) on 16 vCPUs, summing to 11 min.", "r²SCAN relaxation in a fixed cell, 8 runs (spin-polarised, cell with vacuum): from 13 min (72 atoms, 6 k-points, 6 steps) to 3.0 h (120 atoms, 8 k-points, 5 steps) on 16 vCPUs, summing to 6.9 h.", "r²SCAN single point, 2 runs (12 k-points, spin-polarised, cell with vacuum): 11 min (120 atoms) and 1.9 h (168 atoms) on 32 vCPUs (AMD EPYC).", "r²SCAN single point, 13 runs (spin-polarised): from 13 s (24 atoms, 42 k-points) to 97 min (120 atoms, 12 k-points, cell with vacuum) on 16 vCPUs, summing to 3.4 h.", "r²SCAN single point with band energies (168 atoms, 12 k-points, bands at 14 k-points, spin-polarised, cell with vacuum): 1.9 h on 32 vCPUs (AMD EPYC).", "r²SCAN single point with band energies (24 atoms, 24 k-points, bands at 1 k-point, spin-polarised): 47 s on 4 vCPUs (Intel Xeon).", "r²SCAN single point with band energies, 3 runs (120 atoms, bands at 17 k-points, spin-polarised, cell with vacuum): from 21 min (6 k-points) to 2.2 h (12 k-points) on 16 vCPUs (AMD EPYC), summing to 3.6 h.", "HSE06 single point with band energies (24 atoms, 24 k-points, bands at 7 k-points, spin-polarised): 7.0 min on 16 vCPUs (AMD EPYC).", "HSE06 single point, out of memory (120 atoms, 4 k-points, spin-polarised, cell with vacuum): 83 s on 16 vCPUs (AMD EPYC).", "HSE06 single point (72 atoms, 4 k-points, spin-polarised, cell with vacuum): 80 min on 32 vCPUs (AMD EPYC).", "HSE06 single point, unfinished, 2 runs (72 atoms, 6 k-points, spin-polarised, cell with vacuum): 6.3 h each on 32 vCPUs (AMD EPYC).", "Together these used 799 vCPU-hours.", "These runs were for 4 cuts of its faces together."]}}